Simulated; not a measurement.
{"formula": "RhSn4", "space_group": "P3_121", "property": "surface energy and work function", "of": {"face": "(1 0 -1 1)", "terminations": ["half a plane of Sn, with 2 Sn at 0.25 Å beneath it as cut", "half a plane of Sn, with 4 Sn at 1.22 Å beneath it as cut"]}, "method": {"name": "r²SCAN on a slab", "program": "dft", "known_error": "In our r²SCAN tests, work functions were 0.2 eV too low on average and up to 0.7 (37 faces of 16 crystals), and five elements' mean surface energies within 21% of measurement; compounds' are untested."}, "notes": ["The surface stress is rough: in our test on one face of a metal, it went from 0.8 to 1.9 N/m with the mesh and the thickness.", "The cut leaves half of one plane on each side, and a face that ends in a whole plane can have very different values.", "The cut breaks 17.5 Sn–Sn (3.00 to 3.37 Å) and 7.0 Rh–Sn (2.73 to 2.85 Å) bonds per nm², for the two new faces together.", "The slab's two sides differ, so its energy and stress are their means, and any pair of numbers is in the order of the terminations.", "The slab is bare and stoichiometric. A learned potential (PET-OMat) chose its cut and starting positions, from which r²SCAN relaxed it, with its middle held. A reconstruction may have been missed, and no other thickness was tried.", "The values leave out spin–orbit coupling.", "The remaining notes are on the crystal's structure and ground state.", "r²SCAN puts grey tin, the reference for Sn, about 0.1 eV per atom too far below white tin, the metal (against the real difference in Mehl et al., arXiv:2010.07168). So a metal's formation energy can be about 0.1 eV too high for each Sn atom, as our fit to measured intermetallics also finds, with a wide scatter. That changes its energy above the hull only where elemental Sn is a competing phase."], "structure": {"cell": {"a": 6.833, "c": 8.653}, "sites": [["Rh", "3a", 0.3113, 0, "1/3"], ["Sn", "3b", 0.0828, 0, "5/6"], ["Sn", "3b", 0.627, 0, "5/6"], ["Sn", "6c", 0.2371, 0.497, 0.9322]], "relaxed_in": "r²SCAN", "starting_structure": "a calculated one from the Materials Cloud three-dimensional crystals database, as copied in the data set Massive Atomic Diversity", "slab": {"atoms": 90, "thickness_A": 14.7, "surface_cell": {"a": 11.03, "b": 13.67, "gamma": 108.1}}}, "values": {"mean_surface_energy_J_per_m2": 0.7, "work_function_eV": [4.21, 4.34], "mean_tensile_surface_stress_averaged_over_directions_N_per_m": 1.1, "outer_atoms_move_out_from_slab_middle_A": [{"Sn": -0.09}, {"Sn": -0.31}]}, "ground_state": {"method": "r²SCAN", "program": "dft", "energy_above_hull_meV_per_atom": 25, "magnetic_order": "none"}, "notes_on_the_results": {"notes": ["Another cut of this face gives 0.66 J/m², as the mean of its two sides."]}, "run_times": {"this_property": ["The learned potential PET-OMat, first guess at the structure, which DFT may not use (15 atoms): 10 s on 4 vCPUs (AMD EPYC).", "The learned potential PET-OMat, screening and relaxations of candidate slabs, 3 runs (at most 112 atoms): from 55 s (1 face) to 3.5 min (12 faces) on 16 vCPUs (AMD EPYC), summing to 6.0 min.", "r²SCAN relaxation in a fixed cell, 6 runs (cell with vacuum): from 8.8 min (30 atoms, 30 k-points, 10 steps) to 4.7 h (90 atoms, 12 k-points, 14 steps) on 16 vCPUs (AMD EPYC), summing to 6.6 h.", "r²SCAN single point, 11 runs: from 19 s (15 atoms, 8×8×8 k-mesh) to 19 min (60 atoms, 32 k-points, cell with vacuum) on 16 vCPUs, summing to 53 min.", "r²SCAN single point (90 atoms, 20 k-points, cell with vacuum): 18 min on 32 vCPUs (AMD EPYC).", "Together these used 131 vCPU-hours.", "These runs were for 6 cuts of its faces together."]}}